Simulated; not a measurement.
{"formula": "Al3BN4", "space_group": "Cm", "property": "pair of antisites", "of": {"defect": "Al and B on each other's sites", "charge": 0}, "method": {"name": "r²SCAN supercell, relaxed in a fixed cell", "program": "dft", "known_error": "It wasn't checked against measurement; in seven tests a larger cell changed it by up to 0.34 eV, and may change it by more where the two atoms aren't neighbours or leave their sites."}, "notes": ["Only the neutral defect was calculated, though in a crystal with a gap a charged one may cost less.", "An element's sites are numbered in the order in which the structure lists them.", "The remaining notes are on the crystal's structure and ground state.", "The gap in r²SCAN is typically 20 to 30% too narrow, by our tests."], "structure": {"cell": {"a": 10.835, "b": 2.993, "c": 5.17, "beta": 117.64}, "sites": [["Al", "2a", 0, 0, 0], ["Al", "2a", 0.2391, 0, 0.5791], ["Al", "2a", 0.4838, 0, 0.4781], ["B", "2a", 0.7332, 0, 0.0493], ["N", "2a", 0.0495, 0, 0.3857], ["N", "2a", 0.2869, 0, 0.2625], ["N", "2a", 0.5668, 0, 0.8904], ["N", "2a", 0.7998, 0, 0.8281]], "relaxed_in": "r²SCAN", "starting_structure": "an ordered model of a disordered alloy, made by putting other elements into a structure from the Materials Project or the Crystallography Open Database and relaxing it with the learned potential PET-OMat"}, "values": {"energy_to_exchange_two_nearby_atoms_eV": null}, "ground_state": {"method": "r²SCAN", "program": "dft", "energy_above_hull_meV_per_atom": 259, "magnetic_order": "none"}, "notes_on_the_results": {"notes": ["Its energy isn't settled. The crystal itself has a lower form, into which the defect lets it relax. With both atoms back on their own sites, the supercell of 96 atoms relaxes to 15 meV per atom under the crystal, or 1.45 eV in all. There N has moved furthest, by 0.64 Å, and to within 0.1 Å the space group is Cc. In a supercell of 96 atoms that repeats every 10.3 Å, the calculation gave −1.01 eV for the exchange of Al2–B (2.88 Å). The swap is set against the supercell relaxed without it, which lies 1.45 eV under the undistorted crystal. A lone swap's energy in this crystal may be very different, so nothing here counts as a value. A learned potential (PET-OMat) finds the crystal itself ready to distort, as DFT does, so DFT started from the undistorted crystal. Other minima weren't looked for, and one may be lower."]}, "run_times": {"this_property": ["The learned potential PET-OMat, relaxations of a supercell with an antisite pair (96 atoms, 6 defect positions): 61 s on 16 vCPUs (AMD EPYC).", "r²SCAN relaxation in a fixed cell, 7 runs (96 atoms, 9 k-points): from 28 s (9 steps) to 64 s (12 steps) on 16 vCPUs (AMD EPYC), summing to 4.8 min.", "r²SCAN single point, 16 runs (96 atoms): from 26 s (9 k-points, spin-polarised) to 45 s (3×3×3 k-mesh) on 16 vCPUs (AMD EPYC), summing to 9.4 min.", "r²SCAN single point, 2 runs (8 atoms): 4 s (108 k-points) and 5 s (324 k-points) on 4 vCPUs (AMD EPYC).", "Together these used 4.1 vCPU-hours.", "Its runs, timed or not, include those on the perfect crystal."]}}